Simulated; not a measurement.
{"film": "amorphous In–Ga–Zn oxide (In:Ga:Zn = 2:1:1)", "defect": "one added Cl", "series": "Added Cl atoms in amorphous In–Ga–Zn oxide (In:Ga:Zn = 2:1:1), from site to site", "method": "Plane-wave PAW DFT in our DFT code, at the one k-point (¼, ¼, ¼) and at the film's own fixed lattice. r²SCAN found the structures, with the middle of a smooth cutoff at 330 eV in the searches and then at 540 eV. HSE06, DD-PBE0 and HISS are single points at those structures, at 510 eV. DD-PBE0 has 1/ε∞ = 0.267 of exact exchange, by the film's calculated ε∞, and HISS is a double range-separated hybrid. An even number of electrons was relaxed without spin, and then tested for a lower magnetic state in r²SCAN, but not in the hybrids. \"HSE06, relaxed\" is no single point, but has each structure converged again in HSE06. At each charge DFT relaxed starting structures about the site. Where a first round of those gave a form of the wanted sort, with an even number of electrons, a learned potential proposed more. The lowest form of that sort was taken, which needn't be the lowest in the cell. Where hops were searched, it then settled, step by step, into any lower minimum that it reaches with its charge kept, either over less than 0.2 eV or, if that minimum is no hop away, by a way no higher than its lowest hop. The film wasn't annealed about it. Only the ion Cl⁻ was searched, between the film's atoms or in the place of an O that it pushes out. The first starts lay within about 3.5 Å of the chosen O, and were followed wherever they relaxed to. A formation energy has the Fermi level at the same method's conduction edge, counts Cl from ½Cl₂ at rest, and has Kumagai and Oba's correction for a charge's images. The edges are from a 2×2×2 mesh through Γ. Electrons that spread over more than a quarter of the atoms are the band's, and give no value. Atoms' charges and spins, lengths and harmonic wavenumbers are r²SCAN's, the last with all but the defect's own atoms held. A free energy adds the ideal gases, those atoms' modes and an O₂'s spin states, less the chosen O's three modes for each O of the film that those atoms include or replace, and no other change in the film's vibrations or edges. To see whether the glass itself had relaxed, each of r²SCAN's forms was undone and relaxed, which can miss a gain. A form one hop away wasn't, and may include one. It's the end of a hop that was recorded, and others may end lower. In, Ga and Zn count as bonded to O, F or N within 2.65, 2.35 and 2.5 Å, and to Cl within 0.35 more. Two anions are bonded within 2.1 Å, or 2.3 with Cl. A metal's count of O leaves out an added O₂. Its bond to O is broken or made if it passes that length by 0.15 Å on both sides. Coordinates are in Å from the middle of the defect's anions, or from the O that has most of a lone hole, as are a form's distances to the chosen site and to other forms. The film's change leaves out any atom that is added or taken out, with its bonds.", "film's_making": "The film is modelled by 8 cubic, periodic and stoichiometric cells of 171 atoms, with no surface and no hydrogen of their own. A learned potential cooled each from a melt, at 10 K/ps from 1,900 to 700 K, at no pressure. r²SCAN relaxed the cells to zero pressure, though a cube keeps a shear stress of about 1 GPa, and aged them: it put a vacancy (neutral, and +2) or a proton at each O, or a hydride beside each metal atom, relaxed, undid that and relaxed again, and kept any form that was over 0.04 eV lower with no O–O or metal–metal bond. A wider search can still find lower ones. A sputtered or ALD film isn't made so, and its structure may differ.", "known_errors": "At 30 sites of ten such defects in three compositions, r²SCAN's search was repeated with up to twice the starts and other random shakes. Of their 55 forms, 51 kept their energy within 0.05 eV. The other four differed by 0.3 to 0.5 eV (20 to 35% of r²SCAN's mean gap), two each way, so a search can miss a lower form. In cells four times as large, relaxed again in r²SCAN at the lower cutoff and with no new search, 55 formation energies moved by 0.13 eV, and 39 levels by 0.12 (root mean squares; both about 9% of that gap). Those of charged added O, of two holes and of two trapped electrons moved by up to 0.5. At the same structures, 16 r²SCAN levels differed in VASP by 0.04 eV, and 47 formation energies by 0.08 (root mean squares; 3 and 6% of that gap).", "lab_check": "No energy or level of this defect in an amorphous film was compared with a measurement, so those and their trends with composition are unchecked. In crystals, the enthalpies of making ZnCl₂, GaCl₃ and InCl₃ from their metals' oxides and Cl₂, with O₂ given off, were compared with measured ones, at 298 K and with r²SCAN's harmonic modes. HSE06's were 0.06 eV off for each Cl (a root mean square; 25% of these small enthalpies), within our bar of 0.2 eV, r²SCAN's 28%, DD-PBE0's 24% and HISS's 9%. HSE06's changes between metals were off by 12% of the measured changes, within our bar of 50%. None has dispersion, which would lower these open crystals, so errors may cancel there. HSE06's gap of amorphous InGaZnO₄ is 21% under measured ones, and DD-PBE0's and HISS's are 8 to 9% over.", "cell": {"atoms": "In36 Ga18 Zn18 O99", "side_Å": 13.11, "film's_density_g/cm³": 6.1}, "site": "cell 7, site 160, an O that was chosen at random, apart from its cell's others", "cell's_gap_eV": {"r²SCAN": 1.35, "HSE06": 2.47, "DD-PBE0": 3.33, "HISS": 3.39, "HSE06, relaxed": 2.51}, "calculated_static_permittivity_in_the_correction": 13.8, "charges": [{"charge": "−1", "starting_structures": "54", "it_is": "a chloride ion", "its_anions": [{"atom": "Cl", "its_metals_(and_how_many_O_each_has)": "Zn at 2.30 Å (4 O), In at 2.74 Å (5 O), In at 2.85 Å (4 O)", "Bader_charge_e": -0.67}], "from_the_chosen_site_Å": 3.53, "film's_change": {"furthest_move": "O by 3.79 Å", "move_over_0.5_Å": "10 O, 3 In and 2 Zn", "bonds_broken": "10 In–O and 3 Zn–O", "bonds_made": "8 In–O and 3 Zn–O"}, "atoms_within_3.5_Å_xyz": "Cl 0.00 0.00 0.00; Zn -1.11 0.90 -1.81; In -1.19 2.19 1.13; In 2.79 0.24 0.49; O 0.34 -2.98 -0.15; O 2.00 -0.73 2.20; In 1.59 -2.13 -1.62; O 0.46 2.12 2.36; O -2.74 0.78 1.56; O 1.50 -0.44 -2.87; In 0.84 -2.53 1.92; O -1.60 2.79 -0.89; O 2.69 1.75 -0.93; O 0.33 2.07 -2.62; O -1.23 -2.07 2.37", "its_own_atoms'_wavenumbers_cm⁻¹": [253, 176, 142], "formation_energy_eV": {"r²SCAN": -1.61, "HSE06": -1.31, "DD-PBE0": -1.7, "HISS": -1.72, "HSE06, relaxed": -1.39}, "of_which_the_images'_correction_in_r²SCAN_eV": 0.08, "to_add_for_a_free_energy_eV": {"against": "1 bar of Cl₂"}}], "notes": ["At charge −1, this is the form into which it settled while its hops were searched, 0.10 eV under the first search's lowest in r²SCAN.", "At charge −1, the film doesn't go back once the defect is undone, but in r²SCAN stays 0.19 eV over where it began."], "note_on_the_runs": "A run of rough relaxations has up to four, with the time of all and the steps of the longest.", "run_times": ["rough r²SCAN relaxations of a search, in our DFT code, 18 runs (171 to 172 atoms): 83 to 1,089 s each on 4 vCPUs (AMD EPYC, Intel Xeon).", "relaxations with a learned potential, and not DFT (172 atoms): 7 s on one shared H100.", "r²SCAN relaxation and single point, in our DFT code, 4 runs (171 to 172 atoms): 155 to 317 s each on 8 vCPUs (AMD EPYC, Intel Xeon).", "single points in HSE06, DD-PBE0, HISS, with the search for lower states, in our DFT code, 2 runs (172 atoms): 48 to 50 s each on one H100.", "HSE06 relaxation and single point, in our DFT code, 2 runs (172 atoms): 25 s each on one H100.", "r²SCAN force constants by finite differences, in our DFT code, 3 runs (171 to 172 atoms): 220 to 282 s each on 8 vCPUs (AMD EPYC).", "the molecule Cl₂ in each method, with its modes, in our DFT code (2 atoms): 168 s on 8 vCPUs (AMD EPYC).", "rough r²SCAN relaxations of a search, in our DFT code (171 atoms): 77 s on 8 vCPUs (AMD EPYC).", "r²SCAN relaxation and single point, in our DFT code (171 atoms): 12 s on one H200.", "single points in HSE06, DD-PBE0, HISS, with the search for lower states, in our DFT code (171 atoms): 38 s on one H200.", "HSE06 relaxation and single point, in our DFT code (171 atoms): 22 s on one H200.", "single points in r²SCAN, HSE06, DD-PBE0, HISS, with the search for lower states, in our DFT code (171 atoms): 121 s on one H200.", "single points in HSE06, with the search for lower states, in our DFT code (171 atoms): 41 s on one H200."]}